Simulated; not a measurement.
{"formula": "Na2VOF4", "space_group": "C2/c", "property": "band gap and magnetic moments under pressure", "method": {"name": "r²SCAN+U (U = 1 eV on V), from cells of slightly less and more volume with the shape and atoms relaxed, at 0 K", "program": "dft", "known_error": "In our tests of r²SCAN on nine mostly stiff crystals without moments, the gap's dE/d ln V was on average 1.0 eV from the measured one and its dE/dP 7 meV per GPa, though a soft crystal's error per GPa can be many times that, and those tests say nothing of a magnet's slopes."}, "notes": ["The remaining notes are on the crystal's structure and ground state.", "In our tests on five chlorides and bromides, the gap in r²SCAN with a U was up to 1.5 eV too narrow. We have tested no fluoride, whose gap may be several eV too narrow.", "r²SCAN+U can choose the wrong magnetic order, or give one to a crystal that really has none.", "A U can give moments to a compound with one d electron that really has none, as it does the metal SrVO₃, and VO₂, whose ions really pair."], "caution": "Some of these results are doubtful; see the notes after them.", "structure": {"cell": {"a": 12.628, "b": 10.198, "c": 6.722, "beta": 107.11}, "sites": [["Na", "8f", 0.1019, 0.1062, 0.1241], ["Na", "8f", 0.1667, 0.4039, 0.0312], ["V", "8f", 0.1347, 0.2626, 0.5818], ["O", "8f", 0.0133, 0.3263, 0.5116], ["F", "8f", 0.0932, 0.0909, 0.4611], ["F", "8f", 0.1544, 0.1877, 0.8494], ["F", "8f", 0.1885, 0.3027, 0.3437], ["F", "8f", 0.2121, 0.4151, 0.7271]], "relaxed_in": "r²SCAN+U (U = 1 eV on V)", "starting_structure": "a calculated one from the Materials Project"}, "values": {"gap_slope_with_pressure_meV_per_GPa": 1.1, "gap_slope_with_log_volume_eV": -0.05, "least_direct_gap_slope_with_log_volume_eV": -0.05, "log_moment_slope_with_log_volume": 0.1, "hydrostatic_bulk_modulus_GPa": 44.0}, "ground_state": {"method": "r²SCAN+U", "program": "dft", "energy_above_hull_meV_per_atom": 0, "band_gap_eV": 2.5, "magnetic_order": "ferromagnetic", "kind_of_order_is_decided_in_this_method": false}, "notes_on_the_results": {"notes": ["With 2% less and more volume (steps of 0.02 in ln V), and the shape and atoms relaxed, in the same magnetic order, the pressure changes by +0.92 and −0.84 GPa, which is a bulk modulus of 44.0 GPa. Each 1% of volume changes a by 0.28%, b by 0.49% and c by 0.20%, and the angles too.", "The r²SCAN+U gap changes by +1 meV when squeezed and by −1 meV when stretched, so dE/d ln V is −0.05 eV and dE/dP is 1.1 meV per GPa.", "The gap stays direct, so the least direct gap has nearly the same slope.", "The integral of the spin density's size, which is 0.17 μB per atom, changes by −0.20% when squeezed and by +0.18% when stretched, so d ln m/d ln V is 0.10. The net moment doesn't change.", "A slope of under 1 eV in the volume is within the method's error, so even its sign is unsure.", "The remaining notes are on the crystal's structure and ground state.", "The magnetic order is undecided, since the lowest states are too close to rank with confidence.", "The gap depends on the order: in r²SCAN+U and on the same k-points, another state, with opposed spins and no net moment, has a gap that is 0.08 eV wider."]}, "run_times": {"this_property": ["r²SCAN+U relaxation in a fixed cell, 7 runs (32 atoms, 108 k-points, spin-polarised): from 29 s (1 step) to 4.3 min (5 steps) on 16 vCPUs, summing to 12 min.", "r²SCAN+U single point with band energies, 3 runs (32 atoms, 108 k-points, spin-polarised): from 21 s (bands at 50 k-points) to 27 s (bands at 30 k-points) on 16 vCPUs (AMD EPYC), summing to 74 s.", "Together these used 3.7 vCPU-hours."]}}